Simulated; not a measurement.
{"material": "amorphous Zr₃₃Hf₂₇Y₂₁Ti₁₉ oxide", "nominal_atomic_percent": {"Hf": 9.33, "O": 65.46, "Ti": 6.56, "Y": 7.25, "Zr": 11.4}, "how_its_cells_were_made": "The learned potential PET-MAD-S 1.6 cooled 6 melts of about 100 atoms (starting temperature 4100 to 4500 K) at 91 to 280 K/ps, with its pressure corrected to DFT's, to 45% of their starting temperature, and then to 300 K in a few ps. VASP, in r²SCAN+rVV10 without spin, then relaxed each glass's atoms and volume at 0 K. Springs kept the hot anions from pairing. So fast a quench leaves more disorder than a real glass has, and the composition may really crystallise or unmix.", "cell": "Number 1 of 6. One cell's values scatter about the glass's.", "atoms_in_the_cell": {"Hf": 9, "O": 66, "Ti": 7, "Y": 8, "Zr": 11}, "structure": {"method": "A learned potential's quench, last relaxed in r²SCAN+rVV10 by our DFT code.", "cubic_cell_side_angstrom": 10.871, "positions_angstrom": {"Hf": [[5.33, 2.73, 2.54], [1.88, 6.88, 3.96], [8.29, 1.0, 8.89], [4.05, 9.63, 4.13], [5.23, 6.19, 2.98], [8.72, 7.32, 8.63], [1.72, 3.05, 4.0], [9.1, 9.32, 0.43], [0.73, 10.42, 9.25]], "O": [[1.31, 3.62, 1.95], [8.47, 3.97, 4.92], [3.77, 4.26, 9.46], [5.29, 6.11, 8.11], [2.11, 2.86, 6.1], [8.07, 0.05, 10.68], [0.65, 10.37, 5.22], [3.35, 0.03, 5.54], [10.82, 6.92, 5.15], [6.28, 1.17, 1.47], [10.74, 10.58, 0.22], [4.22, 1.08, 8.93], [3.79, 2.88, 3.87], [7.96, 6.95, 5.06], [1.1, 3.58, 8.35], [7.42, 2.73, 2.84], [4.5, 2.76, 7.23], [4.49, 10.58, 2.51], [9.54, 5.54, 3.45], [6.86, 7.9, 7.47], [5.22, 6.3, 5.15], [9.18, 7.09, 1.08], [9.35, 8.57, 7.23], [6.41, 4.47, 6.58], [9.5, 1.26, 2.03], [8.53, 4.35, 1.3], [2.38, 8.25, 5.49], [8.52, 5.81, 7.19], [10.0, 0.26, 8.35], [1.61, 6.08, 7.89], [10.17, 6.04, 9.4], [1.74, 8.95, 10.63], [6.12, 2.1, 5.34], [1.65, 1.33, 9.96], [2.6, 8.59, 2.97], [4.17, 9.44, 7.65], [10.14, 9.34, 2.27], [7.7, 9.0, 2.07], [5.38, 4.56, 1.43], [1.48, 5.87, 0.14], [7.54, 8.02, 10.16], [10.49, 4.49, 6.47], [7.06, 10.86, 7.7], [5.75, 9.94, 5.21], [3.32, 7.22, 9.41], [1.26, 0.31, 2.46], [5.94, 4.36, 3.82], [0.49, 7.19, 2.57], [1.92, 0.35, 7.67], [1.18, 8.84, 7.86], [1.52, 4.91, 4.63], [9.33, 9.19, 4.58], [5.14, 9.88, 10.68], [8.14, 2.66, 7.59], [10.16, 8.53, 9.71], [3.25, 5.87, 2.78], [5.22, 8.17, 3.29], [7.29, 6.26, 2.64], [3.36, 5.08, 6.57], [6.62, 2.17, 9.97], [3.94, 2.39, 1.01], [5.55, 7.22, 0.88], [9.46, 2.49, 10.23], [0.06, 2.12, 4.2], [7.53, 5.24, 9.65], [8.63, 0.84, 5.19]], "Ti": [[7.89, 4.49, 3.16], [9.41, 5.61, 5.49], [1.46, 4.53, 6.68], [7.85, 2.38, 5.71], [3.5, 5.74, 8.37], [6.55, 6.34, 6.4], [2.65, 9.71, 6.8]], "Y": [[0.52, 1.71, 0.89], [6.01, 3.9, 8.69], [3.16, 4.56, 0.79], [5.14, 0.6, 6.81], [10.64, 5.39, 1.41], [7.66, 9.5, 6.01], [5.29, 8.24, 9.15], [9.72, 4.09, 8.57]], "Zr": [[4.96, 1.05, 10.72], [0.04, 8.72, 6.05], [8.09, 2.08, 0.96], [1.24, 9.33, 1.69], [2.57, 2.16, 8.21], [10.24, 0.29, 3.84], [1.12, 7.23, 9.55], [5.78, 9.24, 1.63], [4.73, 3.92, 5.56], [7.35, 6.22, 0.51], [9.05, 7.66, 3.18]]}}, "density": {"method": "The volume that VASP's r²SCAN+rVV10 gave after the learned potential's quench.", "known_error": "It was 4% from the measured density (root mean square) in 45 oxide glasses and dense films.", "g_per_cm3": 6.09}, "thermal_conductivity": {"method": "Calculated by the harmonic theory of Allen and Feldman, in r²SCAN+rVV10 without spin, by our plane-wave PAW DFT code. That relaxed the cell's atoms again at its volume, to 0.003 eV/Å, and found its force constants by perturbation theory, at 500 eV and Γ. They were interpolated to 4×4×4 wavevectors, with the long-ranged forces of the Born charges. A mode's diffusivity sums its couplings to the others by the heat flux, and we gave that sum's delta function a Gaussian's standard deviation of 1.1 meV, which is four spacings of the lower half of the modes. The modes have Bose–Einstein statistics, and the structure is frozen at every temperature. Anharmonicity, the long free paths of sound waves, any electrons' heat and a film's interfaces are left out.", "known_error": "It usually reads low, and it failed its check on films. For about 55 bulk oxide glasses at room temperature, it gave a median 0.8 of the measured value, and 0.65 to 1.1 for eight in ten. About a quarter of those were measured as diffusivities, which we multiplied by our own heat capacities. For 19 oxide and nitride films the median was 0.8 too, but that range was 0.5 to 1.6, and it predicted the changes between one laboratory's films no better than assuming none. In–Zn and In–Ga–Zn oxides read 0.45 to 0.75, and no oxide of Hf or Zr could be checked. Other temperatures are nearly unchecked, and the cold values can be much lower still, as Si₃N₄'s was at 100 K.", "cautions": ["Some of these results are doubtful; see the notes after them."], "at_300_k_w_per_m_k": 0.889, "along_x_y_and_z_at_300_k_w_per_m_k": [0.925, 0.814, 0.928], "by_temperature_w_per_m_k": {"100 K": 0.422, "150 K": 0.599, "200 K": 0.73, "250 K": 0.823, "300 K": 0.889, "400 K": 0.971, "500 K": 1.02, "600 K": 1.04}, "notes_on_the_results": {"cautions": ["In this cell, some interpolated modes away from Γ are imaginary, and are left out."]}}, "dielectric_response": {"method": "Perturbation theory in r²SCAN+rVV10 by our DFT code, on a shifted 2×2×2 mesh, with the ions' part from the harmonic modes at Γ. One soft mode can dominate that part in a cell.", "known_error": "These weren't themselves checked against measurements. In 356 oxide cells both constants were a median 2% above those of a method in VASP, whose static constant erred by about 25% against measured oxides. That one was 1.6 to 1.8 times too high for five of nine films with much La or Zr, and only 0.4 to 0.6 of the four highest measured constants, those of Nb₂O₅, SrTa₂O₆, LaLuO₃ and a bismuth borate.", "electronic_dielectric_constant": 4.49, "static_dielectric_constant": 19.7, "mean_born_charges_e": {"Hf": 4.89, "O": -2.48, "Ti": 4.59, "Y": 3.96, "Zr": 5.05}}, "notes_on_the_results": {"remarks": ["1 of the 6 melts showed Bragg peaks at first, and ended amorphous only when cooled again, faster."]}, "run_times": ["r²SCAN+rVV10 relaxation, perturbation theory with a field and Allen–Feldman sums in our DFT code (101 atoms): 749 s on 16 vCPUs (AMD EPYC)."]}